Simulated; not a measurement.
{"title": "On β-ZrF₄(-111), SnCl₄ hands one Cl to one Zr atom, and leaves with one of the surface's halogen atoms", "sort": "barrier of a ligand exchange", "process": "A model of a step in thermal atomic layer etching. Materials and reagents are varied systematically, so this pair needn't be a known or workable etch.", "equation": "F* + SnCl₄ → Cl* + SnFCl₃", "notation": "A star marks what is bound to the surface. Each gas is the one written molecule, though some would condense or form dimers, as those of Al and Ga do strongly.", "surface": "β-ZrF₄(-111). The reacting atom is one of the top Zr atoms, chosen for its low coordination. It starts with 6 F as neighbours, of which 1 F is terminal. Only paths that hand the ligand to that atom were searched.", "series": [{"series": "On fluorides and fluorinated surfaces, SnCl₄ hands one Cl to a metal atom, and leaves with one of the surface's halogen atoms", "what_changes": "the surface", "here": "β-ZrF₄(-111)"}, {"series": "On surfaces of ZrF₄, SnCl₄ hands one Cl to a metal atom, and leaves with one of the surface's halogen atoms", "what_changes": "the face or the site", "here": "β-ZrF₄(-111)"}, {"series": "On β-ZrF₄(-111), a reagent hands one Cl to one Zr atom, and leaves with one of the surface's halogen atoms", "what_changes": "the reagent", "here": "SnCl₄"}, {"series": "On β-ZrF₄(-111), MCl₄ hands one Cl to one Zr atom, and leaves with one of the surface's halogen atoms", "what_changes": "the central atom M", "here": "Sn"}], "method": {"slab": "The slab was cut from the crystal, at r²SCAN+rVV10's lattice, as a stoichiometric and nonpolar one whose ending the learned potential PET-MAD chose. Both its sides were relaxed in r²SCAN+rVV10 before its lowest atoms were held. For this record DFT relaxed all but the 40 held atoms of the slab's 135 (Zr₂₇F₁₀₈), in a periodic cell of 12.59 by 15.35 Å at 112° (1.80 nm²) that is 27.5 Å high.", "dft": "Plane-wave PAW DFT, with a cutoff of 570 eV (around which the plane waves fade out), the Γ point alone, Gaussian smearing of 0.02 eV and a dipole correction. Each gas is one molecule in a box, at the same cutoff. Structures were converged on r²SCAN+rVV10's own forces, to 0.03 eV/Å unless a doubt says otherwise, by our optimiser, in which a learned potential only chooses the next point. Each energy is then a single point with a search for lower electronic states, magnetic ones included. The values in HSE06-D3(BJ), rev-vdW-DF2, RPBE and ωB97M-V are such single points on r²SCAN+rVV10's structures, and not those methods' own minima or saddles. RPBE has no dispersion term, so can put a state that dispersion binds, as it does a large adsorbed molecule, far too high.", "search": "Paths were searched with the potential PET-MAD (PET-MAD-S 1.6, learned from r²SCAN without spin), with D3(BJ) added. From 60 choices of reacting atoms it relaxed 224 poses with the bonds half made, tried to climb from 42 of them to saddles, and drove the bonds from 20 other starts, and found 30 paths, repeats included. The choices were of these sorts: Sn goes to a terminal F of the same Zr atom; Sn goes to a terminal F that isn't bonded to that Zr atom; Sn goes to a bridging F of the same Zr atom. 5 of the lowest paths were then tried in the DFT run that was kept. The record gives one that runs downhill from the gas if there is one, and otherwise the lowest, preferring those without side reactions. Each saddle has a negative curvature in DFT, and was followed down on both sides. A lower path, or another reaction altogether, may exist. Any barrier between the gas and the path's start wasn't searched for in DFT. Where a path's products lie above its saddle, it was ranked mostly by their energy in the potential. The potential also searched for deeper bound states, from about 30 starts in which the ligand had already passed. By the potential, none was deep enough for its rise to the products to exceed the path's largest.", "zero_point_terms": "They are harmonic, from the vibrations of 12 atoms at and around the reacting bonds, with all the others held.", "warnings": "The optimiser's points go through the program's interface for dynamics, which can warn of a trajectory's energy whenever the search jumps to an unrelated structure. A real change of electronic state at a given structure shows against its single point, and is then listed as a doubt."}, "known_errors": ["This sort missed our check against the temperatures at which chlorosilanes begin to exchange Cl for F on fluoride powders, which tests only an order. Over 14 cases, the path's highest point over the free reagent in r²SCAN+rVV10 put 16 of 22 like pairs (73%) in the measured order, where the mark was 75% and chance gives 50%. No other reagent or sort of surface was tested. Si(CH₃)₄, which doesn't react, lay above SiCl₄ on 5 of the 5 fluorides that have both values, where the mark was 5 of 6. No single step's measured barrier was found.", "A search with twice the effort and another seed led DFT to a highest saddle or a product over 0.1 eV lower in 8 of 28 repeated cases (by up to 1.19 eV), and to another sort of outcome in 3. On bare oxides alone, it found a lower one in 4 of 7. A finer k-mesh changed 14 cases' energies by 0.003 eV on average (0.4% of their mean size), and by at most 0.01.", "Molecules and crystals passed our check of the changes between like cases, against measured or tabulated enthalpies, which include the vibrations that these energies lack. r²SCAN+rVV10's mean errors, with their shares of the enthalpies' mean size, were 0.17 eV (5%) for 19 sublimations of halides, 0.10 eV (9%) for 13 gaseous dimers and adducts, 0.31 eV (33%) for 9 gas reactions that each exchange two to four F for Cl (half of it from InF₃ alone) and 0.33 eV (35%) for 4 reactions that form gaseous acetylacetonates. In the first two groups its values mostly lie above the enthalpies. On r²SCAN+rVV10's structures the four shares were 4, 8, 50 and 52% in HSE06-D3(BJ); 11, 10, 39 and 46% in rev-vdW-DF2; 43, 42, 41 and 53% in RPBE; 4, 5, 35 and 24% in ωB97M-V.", "Energies are electronic ones, extrapolated to no smearing, with no zero-point, thermal or entropy terms and no spin–orbit coupling. They hold for this slab and coverage, and the slab's size wasn't varied for this case."], "doubts": ["Some of these results are doubtful; see the notes after them."], "reacting_bonds": {"site_and_mechanism": "Sn goes to a terminal F of the same Zr atom", "bonds_to_form": ["Cl138–Zr17", "Sn136–F112"], "bonds_to_break": ["Sn136–Cl138"], "bonds_free_to_break_or_stay": ["F112–Zr17"]}, "outcome": "One saddle was found on the path. The step's largest rise is from the adsorbed complex to the products apart.", "values": [{"quantity": "barrier", "definition": "The energy of the saddle less that of the adsorbed complex. The path itself starts 0.18 eV above the latter, and no barrier between those two was calculated.", "eV": {"r²SCAN+rVV10": 0.59, "HSE06-D3(BJ)": 0.75, "rev-vdW-DF2": 0.73, "RPBE": 0.82, "ωB97M-V": 0.65}, "agreement": "The slab's 4 methods with dispersion span 0.16 eV, or 27% of r²SCAN+rVV10's value.", "zero_point_term_to_add_eV": {"r²SCAN+rVV10": 0.01}}, {"quantity": "saddle's energy from the gas", "definition": "The energy of the saddle less that of the reactants apart. It's negative where the saddle lies below the gas's level.", "eV": {"r²SCAN+rVV10": 0.04, "HSE06-D3(BJ)": 0.11, "rev-vdW-DF2": 0.31, "RPBE": 1.15, "ωB97M-V": 0.07}, "agreement": "The slab's 4 methods with dispersion agree on the sign, and span 0.27 eV. RPBE, without dispersion, has the same sign as r²SCAN+rVV10.", "zero_point_term_to_add_eV": {"r²SCAN+rVV10": 0.03}}, {"quantity": "reverse barrier", "definition": "The energy of the saddle less that of the path's end.", "eV": {"r²SCAN+rVV10": 0.41, "HSE06-D3(BJ)": 0.28, "rev-vdW-DF2": 0.18, "RPBE": -0.32, "ωB97M-V": 0.34}, "agreement": "The slab's 4 methods with dispersion span 0.23 eV, or 56% of r²SCAN+rVV10's value. RPBE, without dispersion, has the opposite sign to r²SCAN+rVV10.", "zero_point_term_to_add_eV": {"r²SCAN+rVV10": -0.01}}, {"quantity": "largest rise", "definition": "Each method's own largest rise from one state to a later one, between the reactants and the products, among the states that it calculated. In r²SCAN+rVV10 it's from the adsorbed complex to the products apart.", "eV": {"r²SCAN+rVV10": 1.15, "HSE06-D3(BJ)": 1.27, "rev-vdW-DF2": 1.04, "RPBE": 1.47, "ωB97M-V": 1.23}, "agreement": "The slab's 4 methods with dispersion span 0.23 eV, or 20% of r²SCAN+rVV10's value.", "zero_point_term_to_add_eV": {"r²SCAN+rVV10": -0.01}}, {"quantity": "adsorption energy", "definition": "The energy of the adsorbed complex less that of the reactants apart. It's negative where the gas binds, before it reacts. Only places near the reacting sites were searched.", "eV": {"r²SCAN+rVV10": -0.56, "HSE06-D3(BJ)": -0.65, "rev-vdW-DF2": -0.42, "RPBE": 0.33, "ωB97M-V": -0.58}, "agreement": "The slab's 4 methods with dispersion agree on the sign, and span 0.23 eV, or 41% of r²SCAN+rVV10's value. RPBE, without dispersion, has the opposite sign to r²SCAN+rVV10.", "zero_point_term_to_add_eV": {"r²SCAN+rVV10": 0.01}}, {"quantity": "reaction energy", "definition": "The energy of the products apart less that of the reactants apart. It's negative where the step releases energy. The surface after was relaxed from this path's end, and may not be in its lowest form.", "eV": {"r²SCAN+rVV10": 0.6, "HSE06-D3(BJ)": 0.62, "rev-vdW-DF2": 0.62, "RPBE": 0.64, "ωB97M-V": 0.65}, "agreement": "The slab's 4 methods with dispersion agree on the sign, and span 0.05 eV, or 8% of r²SCAN+rVV10's value. RPBE, without dispersion, has the same sign as r²SCAN+rVV10.", "zero_point_term_to_add_eV": {"r²SCAN+rVV10": 0.0}}, {"quantity": "reaction energy before anything leaves", "definition": "The energy of the path's end less that of the reactants apart.", "eV": {"r²SCAN+rVV10": -0.37, "HSE06-D3(BJ)": -0.18, "rev-vdW-DF2": 0.13, "RPBE": 1.47, "ωB97M-V": -0.27}, "agreement": "The slab's 4 methods with dispersion disagree on the sign, and span 0.50 eV, or 135% of r²SCAN+rVV10's value. RPBE, without dispersion, has the opposite sign to r²SCAN+rVV10.", "zero_point_term_to_add_eV": {"r²SCAN+rVV10": 0.04}}, {"quantity": "desorption energy of what leaves", "definition": "The energy of the products apart less that of the path's end. It includes the surface's relaxation afterwards, and no barrier to it was searched for.", "eV": {"r²SCAN+rVV10": 0.97, "HSE06-D3(BJ)": 0.8, "rev-vdW-DF2": 0.49, "RPBE": -0.82, "ωB97M-V": 0.92}, "agreement": "The slab's 4 methods with dispersion agree on the sign, and span 0.48 eV, or 49% of r²SCAN+rVV10's value. RPBE, without dispersion, has the opposite sign to r²SCAN+rVV10.", "zero_point_term_to_add_eV": {"r²SCAN+rVV10": -0.04}}], "rate_constants": {"about": "log₁₀ of rates in s⁻¹ over one saddle at one site, by harmonic transition-state theory. Each takes its method's energies, and r²SCAN+rVV10's quantum vibrations of the atoms that the zero-point terms cover, with those under 50 cm⁻¹ raised to that. The spread is that of the methods with dispersion. It isn't the whole error, since tunnelling, other paths, anharmonic motion and the other atoms' entropy are left out. None is given where a barrier is too low for the theory, or from a molecule that the method binds by under 3kT. They haven't been checked against measurements, and aren't rates of growth or etching.", "tables": [{"of": "From the gas over the saddle. It's for a free site and an ideal gas at 1 Torr, and holds while adsorbed molecules mostly desorb again. None is given where they would mostly fill the site. The products lie above this saddle, so the whole step can be far slower.", "rates": [{"celsius": 150, "log10_per_second": {"r²SCAN+rVV10": -1.2, "HSE06-D3(BJ)": -2.0, "rev-vdW-DF2": -4.5, "RPBE": -14.5, "ωB97M-V": -1.6}, "spread_in_decades": 3.3}, {"celsius": 250, "log10_per_second": {"r²SCAN+rVV10": -0.9, "HSE06-D3(BJ)": -1.6, "rev-vdW-DF2": -3.6, "RPBE": -11.7, "ωB97M-V": -1.3}, "spread_in_decades": 2.7}, {"celsius": 350, "log10_per_second": {"r²SCAN+rVV10": -0.7, "HSE06-D3(BJ)": -1.3, "rev-vdW-DF2": -2.9, "RPBE": -9.7, "ωB97M-V": -1.0}, "spread_in_decades": 2.2}]}, {"of": "From the adsorbed complex over the saddle. The molecule can desorb instead, so this doesn't rank gases by how readily they react. The products lie above this saddle, so the whole step can be far slower.", "rates": [{"celsius": 150, "log10_per_second": {"r²SCAN+rVV10": 4.3, "HSE06-D3(BJ)": 2.4, "rev-vdW-DF2": 2.7, "RPBE": null, "ωB97M-V": 3.6}, "spread_in_decades": 1.9}, {"celsius": 250, "log10_per_second": {"r²SCAN+rVV10": 5.7, "HSE06-D3(BJ)": 4.1, "rev-vdW-DF2": 4.4, "RPBE": null, "ωB97M-V": 5.1}, "spread_in_decades": 1.6}, {"celsius": 350, "log10_per_second": {"r²SCAN+rVV10": 6.6, "HSE06-D3(BJ)": 5.3, "rev-vdW-DF2": 5.5, "RPBE": null, "ωB97M-V": 6.1}, "spread_in_decades": 1.3}]}, {"of": "Backwards from the path's end over the saddle. The molecule can desorb instead, so this doesn't rank gases by how readily they react.", "rates": [{"celsius": 150, "log10_per_second": {"r²SCAN+rVV10": 8.3, "HSE06-D3(BJ)": 9.8, "rev-vdW-DF2": 11.0, "RPBE": null, "ωB97M-V": 9.2}, "spread_in_decades": 2.7}, {"celsius": 250, "log10_per_second": {"r²SCAN+rVV10": 9.3, "HSE06-D3(BJ)": 10.5, "rev-vdW-DF2": 11.4, "RPBE": null, "ωB97M-V": 9.9}, "spread_in_decades": 2.1}, {"celsius": 350, "log10_per_second": {"r²SCAN+rVV10": 9.9, "HSE06-D3(BJ)": 10.9, "rev-vdW-DF2": 11.7, "RPBE": null, "ωB97M-V": 10.5}, "spread_in_decades": 1.8}]}]}, "notes": ["Where two minima follow each other on the path, the saddle between them wasn't located. They can differ in conformation or in bonding.", "The potential also found a route to the products apart with no saddle, whose top it puts at +0.6 eV, so the gas may be able to leave without crossing this one.", "The first search's path had its top at +0.04 eV from the reactants apart in r²SCAN+rVV10, and a saddle at which none of the step's bonds was clearly changing. So the search was repeated from another seed. That gave a path whose saddles and end reach +0.09 eV, and whose reaction energy is +0.59 eV. It may have had no saddle, or a higher start. It was less sound or not clearly better, so this record gives the first. The first's reaction energy is +0.59 eV."], "states": {"about": "All of these are r²SCAN+rVV10's, unless a key names another method. An atom's number is its place in the cell, and a bonded neighbour is any atom within about 1.3 times the sum of the covalent radii, which at a saddle can be a mere contact. Energies count from the surface before the step, with any arriving gas far away. An imaginary wavenumber is from DFT's curvature along a direction that the optimiser's model gave, so its size is a lower limit. A slab's gap and edges are those of the whole thin slab at its k-points, surface states and underside included, so they aren't the material's own. Where a molecule has no bound empty level, its LUMO is a state of its box. The dipole is the whole cell's, and is positive where its positive end is on top.", "in_order": [{"state": "the surface before the step", "is": "a minimum", "lengths_Å": {"F112–Zr17": 1.88}, "bonded_neighbours_Å": {"Zr17": "F112 1.88, F49 1.99, F70 2.06, F61 2.09, F73 2.10, F77 2.11", "F112": "Zr17 1.88"}, "bader_charges_e": {"Zr17": 2.89, "F112": -0.66}, "gap_eV": {"r²SCAN+rVV10": 5.53, "HSE06-D3(BJ)": 7.03}, "band_edges_from_the_vacuum_eV": {"r²SCAN+rVV10": {"highest_filled": -10.1, "lowest_empty": -4.57}, "HSE06-D3(BJ)": {"highest_filled": -11.23, "lowest_empty": -4.21}}, "dipole_e_Å": 0.5}, {"state": "the arriving gas", "is": "a molecule of SnCl₄", "lengths_Å": {"Sn136–Cl138": 2.29}, "bonded_neighbours_Å": {"Sn136": "Cl137 2.29, Cl138 2.29, Cl139 2.30, Cl140 2.30", "Cl138": "Sn136 2.29"}, "bader_charges_e": {"Sn136": 2.08, "Cl138": -0.52}, "homo_lumo_gap_eV": {"r²SCAN+rVV10": 4.75, "HSE06-D3(BJ)": 5.72}}, {"state": "the adsorbed complex", "is": "a minimum off the path, the lowest that was found with the gas whole, which may lie at another site", "energy_eV": -0.56, "lengths_Å": {"Sn136–Cl138": 2.32, "Sn136–F110": 2.92, "Cl138–Zr15": 3.69}, "bonded_neighbours_Å": {"Zr15": "8 F at 2.07 to 2.20", "F110": "Zr10 1.90", "Sn136": "Cl139 2.29, Cl137 2.30, Cl140 2.30, Cl138 2.32", "Cl138": "Sn136 2.32"}, "bader_charges_e": {"Zr15": 2.95, "F110": -0.69, "Sn136": 2.1, "Cl138": -0.54, "sum over the atoms from the gas": 0.04}, "gap_eV": {"r²SCAN+rVV10": 4.13, "HSE06-D3(BJ)": 5.17}, "dipole_e_Å": 0.51}, {"state": "the path's start", "is": "a minimum", "energy_eV": -0.38, "lengths_Å": {"Cl138–Zr17": 3.96, "Sn136–F112": 3.08, "Sn136–Cl138": 2.32, "F112–Zr17": 1.9}}, {"state": "intermediate 1", "is": "a minimum", "energy_eV": -0.29, "lengths_Å": {"Cl138–Zr17": 2.79, "Sn136–F112": 2.3, "Sn136–Cl138": 2.41, "F112–Zr17": 2.0}}, {"state": "the saddle", "is": "a saddle", "energy_eV": 0.04, "lengths_Å": {"Cl138–Zr17": 2.38, "Sn136–F112": 1.97, "Sn136–Cl138": 3.7, "F112–Zr17": 2.29}, "angles_deg": {"Sn136–Cl138–Zr17": 79, "F112–Zr17–Cl138": 75, "Cl138–Sn136–F112": 50, "Zr17–F112–Sn136": 139}, "imaginary_wavenumber_per_cm": 13, "bonded_neighbours_Å": {"Zr17": "F49 2.02, F70 2.10, F61 2.10, F73 2.12, F77 2.13, F112 2.29, Cl138 2.38", "F112": "Sn136 1.97, Zr17 2.29", "Sn136": "F112 1.97, Cl137 2.27, Cl139 2.28, Cl140 2.29", "Cl138": "Zr17 2.38"}, "bader_charges_e": {"Zr17": 2.82, "F112": -0.74, "Sn136": 2.24, "Cl138": -0.6}, "gap_eV": {"r²SCAN+rVV10": 3.85, "HSE06-D3(BJ)": 4.83}, "dipole_e_Å": 0.87}, {"state": "the path's end", "is": "a minimum", "energy_eV": -0.37, "lengths_Å": {"Cl138–Zr17": 2.35, "Sn136–F112": 2.08, "Sn136–Cl138": 4.82, "F112–Zr17": 2.12}, "bonded_neighbours_Å": {"Zr17": "F70 2.10, F49 2.12, F112 2.12, F61 2.13, F73 2.15, F77 2.16, Cl138 2.35", "F112": "Sn136 2.08, Zr17 2.12", "Sn136": "F112 2.08, F109 2.22, F118 2.22, Cl137 2.30, Cl140 2.32, Cl139 2.34", "Cl138": "Zr17 2.35"}, "bader_charges_e": {"Zr17": 2.81, "F112": -0.75, "Sn136": 2.36, "Cl138": -0.56}, "gap_eV": {"r²SCAN+rVV10": 3.87, "HSE06-D3(BJ)": 4.91}, "dipole_e_Å": 0.26, "other_bonds_since_the_reactants": "F109–Sn136 and F118–Sn136 formed"}, {"state": "the surface after the step", "is": "a minimum", "lengths_Å": {"Cl138–Zr17": 2.33}, "bonded_neighbours_Å": {"Zr17": "F49 1.99, F70 2.06, F61 2.09, F73 2.09, F77 2.11, Cl138 2.33", "Cl138": "Zr17 2.33"}, "bader_charges_e": {"Zr17": 2.8, "Cl138": -0.58}, "gap_eV": {"r²SCAN+rVV10": 4.59, "HSE06-D3(BJ)": 5.64}, "band_edges_from_the_vacuum_eV": {"r²SCAN+rVV10": {"highest_filled": -9.16, "lowest_empty": -4.56}, "HSE06-D3(BJ)": {"highest_filled": -9.83, "lowest_empty": -4.19}}, "dipole_e_Å": 0.5}, {"state": "the leaving gas", "is": "a molecule of SnCl₃F", "lengths_Å": {"Sn136–F112": 1.9}, "bonded_neighbours_Å": {"F112": "Sn136 1.90", "Sn136": "F112 1.90, Cl140 2.29, Cl137 2.29, Cl139 2.29"}, "bader_charges_e": {"F112": -0.69, "Sn136": 2.24}, "homo_lumo_gap_eV": {"r²SCAN+rVV10": 4.89, "HSE06-D3(BJ)": 5.87}}]}, "structures": {"about": "Positions in Å of the reacting groups and the atoms that hold them, with the vacuum along +z. The minima and saddles are r²SCAN+rVV10's. The slab is periodic in its plane, so two bonded atoms may be printed a cell apart.", "the path's start": "Zr17 1.17 2.71 14.74; F49 -0.45 1.57 14.70; F61 -0.09 4.35 14.45; F70 2.53 1.16 14.52; F73 2.72 4.06 14.38; F77 0.92 2.78 12.65; F109 -2.48 3.70 14.39; F112 1.28 2.91 16.62; F118 -2.89 1.10 15.69; Sn136 3.42 3.40 18.79; Cl137 2.26 1.53 19.44; Cl138 4.53 2.93 16.81; Cl139 2.08 5.25 18.68; Cl140 5.07 3.82 20.34", "the saddle": "Zr17 1.04 2.68 14.84; F49 -0.50 1.40 14.58; F61 -0.04 4.42 14.36; F70 2.33 1.11 14.32; F73 2.63 4.00 14.38; F77 0.86 2.71 12.72; F109 -2.44 3.73 14.39; F112 -0.59 3.15 16.38; F118 -2.82 1.20 15.70; Sn136 -1.48 2.29 17.92; Cl137 -1.01 0.07 17.89; Cl138 2.10 2.37 16.95; Cl139 -3.60 3.11 17.92; Cl140 -0.39 3.29 19.67", "the path's end": "Zr17 0.98 2.63 14.89; F49 -0.56 1.24 14.46; F61 -0.08 4.40 14.36; F70 2.27 1.06 14.34; F73 2.56 3.98 14.32; F77 0.80 2.68 12.74; F109 -2.46 3.79 14.64; F112 -0.60 2.87 16.27; F118 -2.85 1.41 15.64; Sn136 -2.57 3.29 16.79; Cl137 -2.39 1.98 18.67; Cl138 2.18 2.52 16.90; Cl139 -4.87 3.55 16.46; Cl140 -1.87 5.43 17.32"}, "notes_on_the_results": {"doubts": ["At the saddle none of the step's own bonds is clearly forming or breaking: each is either well beyond a bond's length or little changed by the unstable mode, in which Cl140 moves most. So it's either a very loose saddle or that of another motion on the way, such as a group's turning. Values that rest on it are this path's, and a better path may lie lower.", "DFT also followed a path whose top lies 0.11 eV lower. It was passed over for a side reaction or for its product, so there may be an easier way.", "DFT also converged a saddle 0.21 eV lower, on a proposed path that the kept run didn't follow. That may belong to only a part of the step or lead to a poorer product, or the barrier may be that much lower."]}, "run_times": ["search for a molecule's low forms with the learned potential OrbMol-v2, 2 runs (5 atoms): 13 to 14 s each on 8 vCPUs (AMD EPYC).", "search for the step's paths with the learned potential PET-MAD and D3(BJ), 2 runs (140 atoms): 7,892 to 8,065 s each on 16 vCPUs (AMD EPYC).", "r²SCAN+rVV10 relaxation, with the learned potential PET-MAD choosing the steps, 14 runs (135 to 140 atoms): 48 to 242 s each on 16 vCPUs (AMD EPYC, AMD EPYC 9755, Intel Xeon, Intel Xeon 6975P-C).", "r²SCAN+rVV10 single point, with a search for lower electronic states, 21 runs (135 to 140 atoms): 111 to 305 s each on 16 vCPUs (AMD EPYC, AMD EPYC 9755, Intel Xeon, Intel Xeon 6975P-C).", "r²SCAN+rVV10 relaxation of a molecule in the DFT code, with the learned potential PET-MAD choosing the steps, 4 runs (5 atoms): 15 to 37 s each on 8 vCPUs (AMD EPYC, AMD EPYC 9755).", "r²SCAN+rVV10 single point of a molecule in the DFT code, with a search for lower electronic states, 6 runs (5 atoms): 20 to 46 s each on 8 vCPUs (AMD EPYC, AMD EPYC 9755).", "r²SCAN+rVV10 search for saddles and their ends in the DFT code, with the learned potential PET-MAD choosing the steps, 2 runs (140 atoms): 2,988 to 5,185 s each on 16 vCPUs (AMD EPYC).", "rev-vdW-DF2 single point of a molecule in the DFT code, with a search for lower electronic states, 5 runs (5 atoms): 17 to 23 s each on 8 vCPUs (AMD EPYC, AMD EPYC 9755).", "RPBE single point of a molecule in the DFT code, with a search for lower electronic states, 5 runs (5 atoms): 8 to 12 s each on 8 vCPUs (AMD EPYC, AMD EPYC 9755).", "HSE06-D3(BJ) single point of a molecule in the DFT code, with a search for lower electronic states, 3 runs (5 atoms): 20 to 41 s each on 8 vCPUs (AMD EPYC, AMD EPYC 9755).", "ωB97M-V single point of a molecule in the DFT code, with a search for lower electronic states, 3 runs (5 atoms): 51 to 76 s each on 8 vCPUs (AMD EPYC, AMD EPYC 9755).", "rev-vdW-DF2 single point, with a search for lower electronic states, 3 runs (135 atoms): 48 to 82 s each on 16 vCPUs (AMD EPYC, Intel Xeon).", "RPBE single point, with a search for lower electronic states, 3 runs (135 atoms): 36 to 67 s each on 16 vCPUs (AMD EPYC).", "HSE06-D3(BJ) single point, with a search for lower electronic states, 2 runs (135 atoms): 727 to 883 s each on 16 vCPUs (Intel Xeon).", "ωB97M-V single point, with a search for lower electronic states, 2 runs (135 atoms): 2,100 to 4,753 s each on 16 vCPUs (AMD EPYC, Intel Xeon).", "rev-vdW-DF2 single points on 4 structures in the DFT code, with a search for lower electronic states, 2 runs (140 atoms): 245 to 508 s each on 16 vCPUs (AMD EPYC, AMD EPYC 9755).", "RPBE single points on 4 structures in the DFT code, with a search for lower electronic states, 2 runs (140 atoms): 296 to 479 s each on 16 vCPUs (Intel Xeon, Intel Xeon 6975P-C).", "HSE06-D3(BJ) single points on 4 structures in the DFT code, with a search for lower electronic states, 2 runs (140 atoms): 91 to 107 s each on one H100.", "ωB97M-V single points on 4 structures in the DFT code, with a search for lower electronic states, 2 runs (140 atoms): 242 to 245 s each on one H100.", "r²SCAN+rVV10 force constants by finite differences in the DFT code, 8 runs (135 to 140 atoms): 724 to 2,010 s each on 16 vCPUs (AMD EPYC, AMD EPYC 9755, Intel Xeon, Intel Xeon 6975P-C).", "r²SCAN+rVV10 force constants by finite differences in the DFT code, 3 runs (5 atoms): 98 to 188 s each on 8 vCPUs (AMD EPYC, AMD EPYC 9755).", "search for bound states with the learned potential PET-MAD and D3(BJ) (140 atoms): 678 s on 16 vCPUs (AMD EPYC).", "HSE06-D3(BJ) single point, with a search for lower electronic states (135 atoms): 21 s on one H200.", "ωB97M-V single point, with a search for lower electronic states (135 atoms): 58 s on one H100.", "search for low forms with the learned potential PET-MAD and D3(BJ) (135 atoms): 1,232 s on 16 vCPUs (Intel Xeon).", "r²SCAN+rVV10 relaxation of a molecule in the DFT code, with the learned potential OrbMol-v2 choosing the steps, 2 runs (5 atoms): 16 to 20 s each on 16 vCPUs (AMD EPYC).", "HSE06-D3(BJ) single point of a molecule in the DFT code, with a search for lower electronic states, 2 runs (5 atoms): 8 to 11 s each on one H200.", "ωB97M-V single point of a molecule in the DFT code, with a search for lower electronic states, 2 runs (5 atoms): 11 to 16 s each on one H200."]}